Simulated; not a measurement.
{"property": "capture of carriers at a defect's level", "host": "monoclinic ZrO₂", "formula": "ZrO2", "space_group": "P2_1/c", "defect": "Pb on a site of Zr", "symbol": "Pb_Zr", "level": "(-1/-2)", "series": ["Capture at the levels of Pb_Zr in monoclinic ZrO₂", "Capture at the (-1/-2) level of Pb_Zr in monoclinic ZrO₂, alone and with a neighbouring defect", "Capture at the (-1/-2) level of defects on a site of Zr in monoclinic ZrO₂", "Capture at the (-1/-2) level of Pb on a cation's site, in several hosts"], "method": "Every value is calculated by DFT, and not measured, in our plane-wave PAW DFT code. Each is under its method's name: the screened hybrid HSE06; DD-r²SCAN, which is r²SCAN with a share of 1/ε∞ = 0.206 of unscreened exact exchange; the middle-range hybrid HISS; or plain r²SCAN, whose gap is too narrow. The cell has 144 sites, on r²SCAN's lattice, with one mean-value k-point and smooth cutoffs centred on 510 eV (HSE06 and HISS) and 540 eV (DD-r²SCAN and r²SCAN). Each charge's start came from a search of many sites, shapes and spins in r²SCAN and HSE06. HSE06 relaxed those starts. To find two states that a downhill path joins, one charge's structure is then given the other charge and relaxed. Each method relaxed both states at those spins, and followed each along the line through the minima, with closed shells kept unpolarised. Lower electronic states were searched for at both minima's structures, and not at the other points. The points take a looser SCF tolerance than the default, which moved a test's energy by under 0.2 meV. Where the carrier leaves its orbital on the defect, the difference of the two curves is extended as a straight line. Levels have Kumagai and Oba's correction (Phys. Rev. B 89, 195205), and count from that method's own band edges. The ions beyond the cell are added, as a second vibration that a point charge displaces, to the relaxation energies, Huang–Rhys factors, light, barriers and cross-sections. Cross-sections follow Alkauskas, Yan and Van de Walle (Phys. Rev. B 90, 075202), on each method's anharmonic curves. All take HSE06's electron–phonon coupling with the bands within 26 meV of the edge, uncorrected for the cell's charge, and a point charge's Sommerfeld factor at HSE06's harmonic mean mass. That analysis is by our own code. There is no spin–orbit coupling, dispersion term, vibrational entropy or narrowing of the gap by vibrations.", "lab_check": {"result": "This kind missed most of the marks that were set before it was compared with measurements. Only its levels passed. The figures are HSE06's, mostly for Si, Ge and GaN, and no gate oxide or silicon nitride was checked.", "levels": "Passed in HSE06 and DD-r²SCAN, and missed in the other two. 55 of 57 were found, and missed by 0.13 eV on average (10% of the gap), and by up to 0.67. DD-r²SCAN's missed by 0.13, HISS's by 0.18 and r²SCAN's by 0.28. Differences within a host missed by 0.14 eV, which is 90% of their mean size, though those over 0.2 eV had the right sign in 93% of pairs. The only three in oxides (Ga₂O₃ and ZnO) were all about 0.4 eV too shallow (34 to 71% of their depth). HSE06's gaps of GaN and AlN are 8% too narrow, and the other hybrids' 5 to 16% too wide. Oxides' gaps may be further off.", "relaxation_energies": "Missed. 20 were too large by 0.17 eV on average (53% of the measured mean), as an offset and not a factor, and the other hybrids' were larger still. In GaN about 0.07 eV of that comes from how the measured ones are defined. Changes within a host were good to 28%, and those over 0.1 eV had the right sign in 96% of pairs. Ten phonon energies were 37% too low, largely as they leave out the ions beyond the cell.", "light": "Missed. All 16 energies were too low, by 0.45 eV on average (17%; DD-r²SCAN's missed by 12% and HISS's by 11%) and by up to 1.3 in ZnO, though changes over 0.2 eV within a host all had the right sign. Ten widths in GaN were within 11% on average, but their order was unreliable.", "cross_sections": "Missed badly. 30 of 44 got a value. The 16 that release under three times their relaxation energy were off by a median factor of 10, and by up to 10⁵. The other 14 were off by a median factor of about 6,000, and by up to 10¹⁰ or more, nearly all too low, as were all 7 at attractive centres.", "barriers": "Missed. The cross-sections' own had a value for only 11, which missed by 0.02 eV on average, or as much as their size. Of the 16 classical barriers on the curves, 8 were under 0.1 eV, and the rest were 0.12 to 2.3 eV. So a high barrier or a small cross-section here doesn't show that the real capture is slow."}, "known_error": "A random sample, of 69 levels of 25 defects, was repeated in HSE06 in a cell about twice as large, at one k-point. In gaps over 2 eV the levels moved by 0.3% of the gap on average, the relaxation energies by 1.5% of their mean and the barriers by 5% of theirs. In narrower gaps those were 1.3%, 7% and 27%, the last mostly in a few cases. Cross-sections typically moved under twofold, but at worst by over 10⁵ (in Ge). By the later, fuller set of those repeats, about one in nine distances between the minima, and one in seven Huang–Rhys factors, moved by 10% or more. Searching 26 crossings in all coordinates changed their barriers by about 20% of their mean, and lowered 5 by over 0.1 eV. In a small cell, VASP's HSE06 repeated 172 sums of the two relaxation energies to 0.3% of their mean in the wider gaps, and to 0.5% in the narrower. In one more it ended in another electronic state, and was 55% higher. A barrier that rests on an extended curve is rough. Searching 47 defects again, with three times the random moves, found a state that was over 0.1 eV lower at 5 of their 154 stable charges (3%), all in oxides.", "definitions": "Q is the mass-weighted distance along the straight line from the higher charge's minimum (x = 0) to the lower's (x = 1). A charge's relaxation energy is its energy at the other's structure above its own minimum. Its phonon energy is from the cell's curvature along Q about that minimum, and its Huang–Rhys factor counts the phonons in its relaxation. A barrier on the curves is the least classical energy at which the two states meet, with the carrier at its band's edge. Tunnelling or a crossing off the line can make a real activation energy far lower, and a repulsive centre's field adds to it. Marcus's is (released − λ)²/4λ, for the mean relaxation energy λ, where the two are within twofold. A capture is inverted if it releases more than the final charge's relaxation energy. Light's energies are vertical ones, between the level and that band's edge. They're given where they lie in the gap and both charges keep the carrier on the defect, and don't show that it glows. A width is at half height, for a Gaussian. It takes one vibration along the line for all those in the cell, and so is narrower than they would give wherever soft and stiff ones both take part. A cross-section is for direct capture by many phonons alone, into one final structure, and is the coefficient over √(3kT/m), with the density-of-states mass. It leaves out capture through excited or hydrogen-like states, other vibrations, Auger capture and light, so a real one can be far larger. The carrier is taken to be in its band, though many oxides trap holes by themselves. A host's atom between the sites, with an empty site beside it, has sometimes just swung aside by about 1 Å, with its bonds whole. A small v is a vacancy.", "notes_with_values_in_HSE06_unless_they_name_another_method": ["In this host HSE06 traps a hole with no defect, about 0.18 eV from its band's edge. So a defect binds one only by as much as its level is deeper than that.", "Some of these results are doubtful; see the notes after them."], "band_gap_eV": {"HSE06": 5.29, "DD-r²SCAN": 6.01, "HISS": 6.14, "r²SCAN": 4.15}, "level_above_valence_band_eV": {"HSE06": 2.87, "DD-r²SCAN": 3.27, "HISS": 3.46, "r²SCAN": 2.22}, "distance_between_the_minima_u½Å": {"HSE06": 1.65, "DD-r²SCAN": 1.69, "HISS": 1.71, "r²SCAN": 1.64}, "longest_move_of_an_atom_Å": {"HSE06": 0.15, "DD-r²SCAN": 0.15, "HISS": 0.16, "r²SCAN": 0.14}, "part_of_each_relaxation_energy_from_ions_beyond_the_cell_eV": 0.27, "states": [{"charge": -1, "net_spin_μB": 1, "structure_in_HSE06": "One Pb lies on a 7-fold site of Zr, with 7 O at 2.17 to 2.48 Å.", "relaxation_energy_eV": {"HSE06": 0.98, "DD-r²SCAN": 1.02, "HISS": 1.11, "r²SCAN": 0.88}, "phonon_energy_meV": {"HSE06": 48, "DD-r²SCAN": 49, "HISS": 51, "r²SCAN": 45}, "Huang_Rhys_factor": {"HSE06": 18.0, "DD-r²SCAN": 19.0, "HISS": 20.0, "r²SCAN": 17.0}}, {"charge": -2, "net_spin_μB": 0, "structure_in_HSE06": "One Pb lies on a 7-fold site of Zr, with 7 O at 2.26 to 2.56 Å.", "relaxation_energy_eV": {"HSE06": 1.02, "DD-r²SCAN": 1.06, "HISS": 1.15, "r²SCAN": 0.91}, "phonon_energy_meV": {"HSE06": 47, "DD-r²SCAN": 47, "HISS": 49, "r²SCAN": 44}, "Huang_Rhys_factor": {"HSE06": 19.0, "DD-r²SCAN": 20.0, "HISS": 21.0, "r²SCAN": 18.0}}], "electron_capture": {"reaction": "Pb_Zr(-1) + e⁻ → Pb_Zr(-2)", "centre": "repulsive", "energy_released_eV": {"HSE06": 2.42, "DD-r²SCAN": 2.74, "HISS": 2.68, "r²SCAN": 1.93}, "Marcus's_barrier_eV": {"HSE06": 0.5, "DD-r²SCAN": 0.69, "HISS": 0.53, "r²SCAN": 0.3}, "emitted_light_eV": {"HSE06": 1.4, "DD-r²SCAN": 1.67, "HISS": 1.52, "r²SCAN": 1.02}, "its_width_at_0_K_eV": {"HSE06": 0.58, "DD-r²SCAN": 0.59, "HISS": 0.61, "r²SCAN": 0.54}, "absorbed_light_that_frees_the_carrier_eV": {"HSE06": 3.4, "DD-r²SCAN": 3.76, "HISS": 3.79, "r²SCAN": 2.81}, "direct_multiphonon_cross_section_at_300_K_cm²": {"HSE06": 8.3e-21, "DD-r²SCAN": 2.6e-22, "HISS": 4.4e-21, "r²SCAN": 3.6e-19}, "its_range_among_the_hybrids_in_decades": 1.5, "in_HSE06": {"coupling_eV_per_u½Å": 0.035, "coupling_taken_at": "Pb_Zr(-2)", "Sommerfeld_factor_at_300_K": 0.012, "coefficient_at_300_K_cm³_per_s": 5.6e-14, "cross_section_cm²": {"150 K": 7.1e-22, "450 K": 6.1e-20}, "its_activation_energy_near_300_K_eV": 0.11}}, "hole_capture": {"reaction": "Pb_Zr(-2) + h⁺ → Pb_Zr(-1)", "centre": "attractive", "energy_released_eV": {"HSE06": 2.87, "DD-r²SCAN": 3.27, "HISS": 3.46, "r²SCAN": 2.22}, "Marcus's_barrier_eV": {"HSE06": 0.87, "DD-r²SCAN": 1.19, "HISS": 1.2, "r²SCAN": 0.49}, "emitted_light_eV": {"HSE06": 1.89, "DD-r²SCAN": 2.25, "HISS": 2.35, "r²SCAN": 1.34}, "its_width_at_0_K_eV": {"HSE06": 0.54, "DD-r²SCAN": 0.55, "HISS": 0.58, "r²SCAN": 0.51}, "absorbed_light_that_frees_the_carrier_eV": {"HSE06": 3.89, "DD-r²SCAN": 4.34, "HISS": 4.61, "r²SCAN": 3.13}, "doubts_on_the_cross_section": "The coupling along the line is very weak, as it is where symmetry forbids it, so other vibrations, or a band just past the edge, may carry the capture. With the coupling at Pb_Zr(-2) instead, HSE06 gives under 1e-24 cm². An attractive centre often captures much faster through its hydrogen-like states.", "direct_multiphonon_cross_section_at_300_K_cm²": {"HSE06": 1.8e-23, "DD-r²SCAN": "under 1e-24", "HISS": "under 1e-24", "r²SCAN": 3.8e-20}, "in_HSE06": {"coupling_eV_per_u½Å": 0.0029, "coupling_taken_at": "Pb_Zr(-1)", "Sommerfeld_factor_at_300_K": 26.0, "coefficient_at_300_K_cm³_per_s": 1.1e-16, "cross_section_cm²": {"150 K": 6e-24, "450 K": 1.2e-22}, "its_activation_energy_near_300_K_eV": 0.09}}, "agreement_between_methods": {"the_level_lies": {"in the gap's upper half": "HSE06, DD-r²SCAN, HISS and r²SCAN"}, "the_lower_barrier_on_the_curves_is": {"the electron's": "HSE06, DD-r²SCAN, HISS and r²SCAN"}, "the_electron's_capture_is": {"inverted": "HSE06, DD-r²SCAN, HISS and r²SCAN"}, "the_hole's_capture_is": {"inverted": "HSE06, DD-r²SCAN, HISS and r²SCAN"}, "range_of_λ_among_the_hybrids_as_percent_of_its_mean": 12}, "atoms_in_HSE06": {"orbital_that_takes_the_carrier": "By Löwdin's projections at x = 0.5 and one k-point, which can make like atoms differ, it has 39% on Pb1 (mostly s), 8% on O1 (mostly p), 8% on O4 (mostly p) and 7% on O2 (mostly p), and 2% on the half of the atoms that is furthest from the defect.", "bonds_and_near_distances_that_change_most_Å_from_-1_to_-2": ["O5–Pb1 2.383 → 2.528", "O4–Pb1 2.311 → 2.431", "O3–Pb1 2.295 → 2.405", "O6–Pb1 2.426 → 2.527", "O2–Pb1 2.191 → 2.282", "O7–Pb1 2.477 → 2.563"], "columns": "atom | place at x = 0, in Å from the defect's middle | move to x = 1, in Å | moments at x = 0 and 1, in μB | Bader charges likewise", "nearest_atoms": ["Pb1 | 0.00 0.00 0.00 | 0.01 0.03 -0.02 | 0.33 0.00 | 1.84 1.46", "O1 | 1.84 1.10 0.36 | 0.11 0.01 0.03 | 0.10 0.00 | -1.28 -1.31", "O2 | 1.16 -1.69 -0.78 | 0.01 -0.09 -0.01 | 0.09 0.00 | -1.28 -1.30", "O3 | 0.76 -0.75 2.03 | 0.02 -0.01 0.09 | 0.06 0.00 | -1.30 -1.32", "O4 | -0.81 1.54 -1.51 | -0.07 0.09 -0.10 | 0.10 0.00 | -1.33 -1.36", "O5 | -1.73 -1.24 1.08 | -0.08 -0.06 0.07 | 0.07 0.00 | -1.35 -1.37", "O6 | -1.27 1.62 1.28 | -0.08 0.06 0.04 | 0.05 0.00 | -1.35 -1.36", "O7 | -1.27 -1.19 -1.77 | -0.04 -0.04 -0.05 | 0.05 0.00 | -1.36 -1.37"]}, "curves_in_HSE06": {"columns": "x | Q in u½Å | the cell's energy in eV above its own minimum, of Pb_Zr(-1) | of Pb_Zr(-2). Brackets mark a point that the curve leaves out, as one charge's electrons are changing their state there or before it, and a dash one that wasn't obtained.", "points": ["-1.80 | -2.97 | 2.532 | (5.113)", "-1.31 | -2.17 | 1.393 | (3.833)", "-0.87 | -1.44 | 0.606 | 2.604", "-0.43 | -0.72 | 0.148 | 1.550", "0.00 | 0.00 | 0.000 | 0.754", "0.25 | 0.41 | 0.047 | 0.422", "0.50 | 0.83 | 0.185 | 0.186", "0.75 | 1.24 | 0.408 | 0.046", "1.00 | 1.65 | 0.711 | 0.000", "1.44 | 2.38 | 1.412 | 0.135", "1.92 | 3.18 | 2.416 | 0.589", "2.44 | 4.03 | 3.664 | 1.386", "3.00 | 4.96 | (5.067) | 2.582"]}, "host_crystal": {"primitive_cell_Å": ["5.1534 0.0000 -0.0098", "0.0000 5.2249 0.0000", "-0.8617 0.0000 5.2606"], "supercell_matrix": [[-1, -2, -1], [1, -2, 1], [-2, 1, 1]], "nearest_image_Å": 12.5, "means_over_directions_in_r²SCAN": {"optical_permittivity": 4.86, "static_permittivity": 20.1, "mean_longitudinal_optical_phonon_meV": 87}, "masses_of_one_band_and_valley_in_HSE06": {"electron": {"density_of_states": 3.1, "harmonic_mean": 1.4}, "hole": {"density_of_states": 3.3, "harmonic_mean": 2.6}}}, "notes_on_the_results": {"notes_with_values_in_HSE06_unless_they_name_another_method": ["Pb_Zr(-1) is never the lowest charge (a negative U), by at least 0.18 eV: 0 and -2 are equal at 3.05 eV from the valence band's edge."]}, "run_times": ["HSE06 relaxation and search for lower electronic states in our DFT code, 3 runs (144 atoms): 22 to 25 s each on one H100.", "HSE06 in our DFT code: both charges' relaxations, the points of both curves, and the searches for lower electronic states (144 atoms): 165 s on one H100.", "HSE06 relaxation of the perfect supercell, and band edges in the primitive cell, in our DFT code (144 atoms): 16 s on one H200.", "HSE06 electron–phonon couplings with the band edges in our DFT code (144 atoms): 125 s on one H100.", "DD-r²SCAN in our DFT code: both charges' relaxations, the points of both curves, and the searches for lower electronic states (144 atoms): 208 s on one H100.", "DD-r²SCAN relaxation of the perfect supercell, and band edges in the primitive cell, in our DFT code (144 atoms): 24 s on one H200.", "HISS in our DFT code: both charges' relaxations, the points of both curves, and the searches for lower electronic states (144 atoms): 230 s on one H100.", "HISS relaxation of the perfect supercell, and band edges in the primitive cell, in our DFT code (144 atoms): 33 s on one H200.", "r²SCAN in our DFT code: both charges' relaxations, the points of both curves, and the searches for lower electronic states (144 atoms): 830 s on 32 vCPUs (AMD EPYC 9755).", "r²SCAN relaxation of the perfect supercell, and band edges in the primitive cell, in our DFT code (144 atoms): 12 s on 32 vCPUs (AMD EPYC)."]}